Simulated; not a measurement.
{"formula": "RbIn3Cr2O8(OH)6", "space_group": "R-3m", "property": "effective masses", "method": {"name": "r²SCAN without spin–orbit coupling or phonons, as the bare bands' conductivity masses, averaged over each edge's carriers at 300 K", "program": "The DFT code and BoltzTraP2 26.3.1"}, "notes": ["A carrier's mass is the harmonic mean over directions.", "The distance to the next band is the least at one k-point, among the states within 0.1 eV of the edge.", "Coordinates of k are in the reciprocal axes of the conventional cell.", "The remaining notes are on the crystal's structure and ground state.", "In a chromate or an alkali metal's vanadate, the gap in r²SCAN can be too wide, as four were by 15 to 23% in our tests."], "caution": "Some of these results are doubtful; see the notes after them.", "structure": {"cell": {"a": 7.836, "c": 18.055}, "sites": [["Rb", "3a", 0, 0, 0], ["In", "9d", 0.5, 0, 0.5], ["Cr", "6c", 0, 0, 0.3142], ["O", "6c", 0, 0, 0.4041], ["O", "18h", 0.1137, 0.8863, 0.7181], ["O", "18h", 0.128, 0.872, 0.1349], ["H", "18h", 0.1385, 0.8615, 0.5512]], "relaxed_in": "r²SCAN", "starting_structure": "a calculated one from the Materials Cloud three-dimensional crystals database, as copied in the data set Massive Atomic Diversity"}, "values": {"electron_mass_mₑ": 8.3, "electron_masses_by_direction_mₑ": {"in the ab plane": 9.9, "along c": 6.2}, "electron_density_of_states_mass_mₑ": 15, "effective_density_of_conduction_states_at_300_K_per_cm3": 1.5e+21, "conduction_bottom_at": "near k = (0, 0.24, 0.13)", "distance_to_the_next_conduction_band_eV": 0.0, "hole_mass_mₑ": 1.2, "hole_masses_by_direction_mₑ": {"in the ab plane": 0.83, "along c": 26}, "hole_density_of_states_mass_mₑ": 2.1, "effective_density_of_valence_states_at_300_K_per_cm3": 7.7e+19, "valence_top_at": "Γ", "distance_to_the_next_valence_band_eV": 0.13}, "ground_state": {"method": "r²SCAN", "program": "dft", "energy_above_hull_meV_per_atom": 1, "magnetic_order": "none"}, "notes_on_the_results": {"notes": ["The conduction band comes within 0.02 eV of its bottom at Γ too."], "on_the_method": {"known_error": "We have no test on bands as narrow as its electrons', whose masses depend strongly on the functional, and whose real carriers often hop as small polarons, while in our tests the holes' masses of nine semiconductors were 13% off HSE06's."}}, "run_times": {"this_property": ["r²SCAN single point with band energies, 4 runs (26 atoms, 3×3×3 k-mesh): from 8 s (bands at 31 k-points) to 25 s (bands at 320 k-points) on 16 vCPUs (AMD EPYC), summing to 58 s.", "r²SCAN single point with band energies (26 atoms, 3×3×3 k-mesh, bands at 1 k-point): 8 s on 4 vCPUs (AMD EPYC).", "BoltzTraP2, band interpolation and Boltzmann transport (26 atoms, 9 bands, 55 irreducible k-points): 8 s on 4 vCPUs (AMD EPYC).", "Together these used 17 vCPU-minutes."]}}